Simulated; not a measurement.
{"material": "amorphous Al₀.₈Dy₀.₂O₁.₅ on Ge", "family": "amorphous insulators on silicon, germanium and other cubic channels", "design": {"channel": "Ge", "host": "Al", "guest": "Dy", "share": 0.2, "nitrogen": 0}, "what": "one periodic stack of amorphous Al₀.₈Dy₀.₂O₁.₅ and Ge(001), with two interfaces", "formula": "Al45Dy11Ge88O100", "method": "A stack is periodic, with two abrupt interfaces on Ge(001), and has no native oxide, interlayer, hydrogen or fixed charge. The insulator has just enough extra anions to take the electrons of the faces' cut bonds. The insulator was melted and quenched between the faces by the learned potential PET-MAD, with every mass set to 25 u, under restraints that keep the channel whole, its back bonds free of anions, the anions apart and the film unpolarised. Then r²SCAN relaxed it for up to about eight steps at one k-point, with the channel's inner planes held, and lined up the two sides by the potentials at their atoms. The insulator's edges are medians over 6 cells of the glass alone, which PET-MAD quenched and r²SCAN relaxed. They are from PBE0 with 1/ε∞ of exact exchange, in one snapshot of PET-MAD's zero-point and 300 K vibrations. The channel's edges are HSE06's at r²SCAN's lattice, with the valence edge raised as spin–orbit coupling raises r²SCAN's. The code is our DFT code, but for the channel's lattice and spin–orbit shift and the glass's ε∞, which are VASP's.", "check_against_measurements": {"summary": "This method failed its check, against internal photoemission from one group on 12 channels and photoemission from seven groups on silicon. Between channels, a change in the insulator's conduction edge over the channel's valence edge was 0.68 eV off (root mean square), where 0.5 was allowed and predicting no change gives 0.70. A change of insulator was 0.69 eV off for electrons, against 0.64, and 0.87 for holes, against 0.92. Without silica, both were about twice as far off as predicting no change. Against internal photoemission, the conduction edges of insulators other than silica lay 0.5 eV too low on silicon, on average, and 0.5 eV too high on germanium. Barriers for holes were 0.7 eV too high on average, and Al₂O₃'s and HfO₂'s on silicon 0.9 to 2.3 eV too high. Nine of the alloy channels weren't compared, SiGe among them. The channel's gap, which the barrier for electrons subtracts, is unchecked, as are the density, the permittivity and the bonds.", "properties": {}}, "known_limit": "Where our DFT code holds a lanthanide's 4f shell in the core, it uses pslibrary's PAW files with an added f projector. That projector was set by agreement with VASP, so a repeat in VASP isn't wholly independent.", "caveats": ["The potential feels no long-range field, and it sets where the ions near the interface end up, and so the interface's dipole. Melting eight pairs again in r²SCAN moved their mean barriers by up to 0.7 eV, and the standard errors leave that out.", "A stack has a gap if r²SCAN gives it over 0.3 eV at its one k-point. The others are averaged in, and the mean is unsound if they are the majority.", "The learned potential treated Dy as Y. DFT has Dy with its 4f shell in the core, so the edges leave out any 4f levels.", "By our own rule, a cell is partly crystallised if its cations' strongest Bragg peak is over half a perfect crystal's. Glassy ones have 0.15 to 0.4 of it, and some lie between.", "The hybrid's gaps of these glasses can miss those of real films by about 2 eV either way. Silica's is 9.9 eV against a measured 8.9 (Afanas'ev and Stesmans, 2000)."], "against_photoemission": "This very pair wasn't compared. In the check's Al₂O₃ on Ge, the insulator's conduction edge over the channel's valence edge is 0.58 eV above one group's measured value, and the barrier for holes is 0.48 eV above what follows from that group's gap of the insulator. This design may miss by another amount.", "this_stack": {"electron_barrier_ev": 3.119, "hole_barrier_ev": 3.088, "r2scan_gap_at_one_k_point_ev": 0.901}, "mean_of_all_stacks": {"electron_barrier_ev": 2.745, "hole_barrier_ev": 3.46, "percent_with_a_gap": 80.0}, "partly_crystallised": false, "strongest_bragg_peak_of_the_cations": 0.226, "mean_atom_of_the_channel_faces": {"bonds_to_insulator_anions": 2.062, "bonds_to_insulator_cations": 0.062, "bonds_along_the_face": 0.0, "share_with_under_four_bonds": 0.0}, "largest_force_left_ev_angstrom": 0.054, "quench_ps": 13.8, "structure_from_learned_potential": {"lattice_angstrom": [[11.361, 0.0, 0.0], [0.0, 11.361, 0.0], [0.0, 0.0, 31.079]], "sites_fractional": [["Ge", 0.023, 0.0174, 0.4482], ["Ge", 0.2295, 0.2306, 0.4624], ["Ge", 0.0291, 0.515, 0.4482], ["Ge", 0.2127, 0.7408, 0.4602], ["Ge", 0.5318, 0.0288, 0.457], ["Ge", 0.7321, 0.2527, 0.4619], ["Ge", 0.5209, 0.5216, 0.4536], ["Ge", 0.741, 0.7348, 0.4539], ["Ge", 0.1439, 0.3738, 0.4096], ["Ge", 0.3764, 0.1295, 0.4153], ["Ge", 0.1299, 0.8755, 0.4065], ["Ge", 0.3695, 0.6363, 0.4157], ["Ge", 0.6297, 0.3807, 0.4099], ["Ge", 0.8737, 0.1374, 0.4137], ["Ge", 0.6368, 0.8852, 0.4108], ["Ge", 0.882, 0.6254, 0.4088], ["Ge", 0.0029, 0.2567, 0.3668], ["Ge", 0.259, 0.0035, 0.3658], ["Ge", 0.0004, 0.754, 0.3639], ["Ge", 0.2603, 0.5059, 0.3658], ["Ge", 0.4992, 0.2519, 0.3672], ["Ge", 0.7579, 0.0084, 0.3656], ["Ge", 0.5005, 0.7562, 0.3683], ["Ge", 0.7541, 0.5023, 0.3646], ["Ge", 0.125, 0.125, 0.3199], ["Ge", 0.375, 0.375, 0.3199], ["Ge", 0.125, 0.625, 0.3199], ["Ge", 0.375, 0.875, 0.3199], ["Ge", 0.625, 0.125, 0.3199], ["Ge", 0.875, 0.375, 0.3199], ["Ge", 0.625, 0.625, 0.3199], ["Ge", 0.875, 0.875, 0.3199], ["Ge", 0.0, 0.0, 0.2742], ["Ge", 0.25, 0.25, 0.2742], ["Ge", 0.0, 0.5, 0.2742], ["Ge", 0.25, 0.75, 0.2742], ["Ge", 0.5, 0.0, 0.2742], ["Ge", 0.75, 0.25, 0.2742], ["Ge", 0.5, 0.5, 0.2742], ["Ge", 0.75, 0.75, 0.2742], ["Ge", 0.125, 0.375, 0.2285], ["Ge", 0.375, 0.125, 0.2285], ["Ge", 0.125, 0.875, 0.2285], ["Ge", 0.375, 0.625, 0.2285], ["Ge", 0.625, 0.375, 0.2285], ["Ge", 0.875, 0.125, 0.2285], ["Ge", 0.625, 0.875, 0.2285], ["Ge", 0.875, 0.625, 0.2285], ["Ge", 0.0, 0.25, 0.1828], ["Ge", 0.25, 0.0, 0.1828], ["Ge", 0.0, 0.75, 0.1828], ["Ge", 0.25, 0.5, 0.1828], ["Ge", 0.5, 0.25, 0.1828], ["Ge", 0.75, 0.0, 0.1828], ["Ge", 0.5, 0.75, 0.1828], ["Ge", 0.75, 0.5, 0.1828], ["Ge", 0.125, 0.125, 0.1371], ["Ge", 0.375, 0.375, 0.1371], ["Ge", 0.125, 0.625, 0.1371], ["Ge", 0.375, 0.875, 0.1371], ["Ge", 0.625, 0.125, 0.1371], ["Ge", 0.875, 0.375, 0.1371], ["Ge", 0.625, 0.625, 0.1371], ["Ge", 0.875, 0.875, 0.1371], ["Ge", 0.0074, 0.997, 0.0887], ["Ge", 0.2589, 0.244, 0.0885], ["Ge", 0.0064, 0.493, 0.0925], ["Ge", 0.2562, 0.7518, 0.0886], ["Ge", 0.5037, 0.9929, 0.088], ["Ge", 0.7606, 0.2431, 0.094], ["Ge", 0.5006, 0.4983, 0.0893], ["Ge", 0.7477, 0.7538, 0.0914], ["Ge", 0.1337, 0.3746, 0.0439], ["Ge", 0.3917, 0.1249, 0.0408], ["Ge", 0.1429, 0.8819, 0.0399], ["Ge", 0.387, 0.632, 0.0405], ["Ge", 0.6423, 0.3717, 0.0505], ["Ge", 0.8942, 0.1396, 0.045], ["Ge", 0.626, 0.8625, 0.0386], ["Ge", 0.8834, 0.6287, 0.0531], ["Ge", 0.9927, 0.2942, 0.988], ["Ge", 0.2642, 0.0172, 0.9902], ["Ge", 0.0153, 0.7314, 0.0049], ["Ge", 0.2353, 0.5246, 0.9985], ["Ge", 0.5546, 0.2309, 0.0021], ["Ge", 0.7515, 0.0155, 0.0054], ["Ge", 0.5408, 0.7064, 0.9859], ["Ge", 0.7586, 0.5099, 0.0074], ["O", 0.1601, 0.6994, 0.8916], ["Al", 0.4877, 0.9909, 0.554], ["O", 0.1476, 0.1434, 0.8741], ["O", 0.3989, 0.6637, 0.5392], ["Al", 0.4522, 0.8522, 0.6379], ["Al", 0.3235, 0.9149, 0.7224], ["O", 0.7466, 0.3317, 0.5132], ["O", 0.7753, 0.8499, 0.8032], ["O", 0.7342, 0.3818, 0.8734], ["Dy", 0.5867, 0.106, 0.7006], ["O", 0.7034, 0.2624, 0.6845], ["Al", 0.3041, 0.1706, 0.8575], ["O", 0.0933, 0.0402, 0.5747], ["O", 0.7125, 0.5037, 0.6403], ["O", 0.7452, 0.0201, 0.7299], ["Al", 0.872, 0.4313, 0.5261], ["O", 0.8878, 0.5089, 0.8143], ["Al", 0.7863, 0.2521, 0.8487], ["Al", 0.8634, 0.2093, 0.5783], ["Al", 0.3953, 0.4996, 0.7124], ["O", 0.1406, 0.7754, 0.7189], ["Al", 0.0825, 0.0919, 0.9234], ["O", 0.1163, 0.4334, 0.7988], ["O", 0.9477, 0.0533, 0.891], ["Al", 0.0644, 0.78, 0.6098], ["O", 0.7411, 0.1926, 0.7972], ["Al", 0.4414, 0.9029, 0.9095], ["O", 0.337, 0.8341, 0.6729], ["O", 0.4777, 0.7429, 0.9357], ["O", 0.9632, 0.1928, 0.6231], ["Al", 0.2689, 0.4483, 0.8129], ["Al", 0.3019, 0.1503, 0.681], ["O", 0.336, 0.2728, 0.9017], ["O", 0.5685, 0.9437, 0.653], ["O", 0.82, 0.9794, 0.953], ["O", 0.0153, 0.7476, 0.8028], ["Al", 0.1133, 0.8416, 0.8846], ["Al", 0.9956, 0.508, 0.9431], ["O", 0.7674, 0.485, 0.7204], ["O", 0.6907, 0.6189, 0.8518], ["O", 0.5396, 0.2157, 0.8441], ["O", 0.0857, 0.9298, 0.9322], ["O", 0.4041, 0.8799, 0.5811], ["O", 0.5891, 0.9358, 0.8949], ["Al", 0.8766, 0.4854, 0.7593], ["Dy", 0.3402, 0.6359, 0.8871], ["O", 0.4703, 0.507, 0.8628], ["O", 0.9351, 0.3426, 0.5669], ["O", 0.5175, 0.6731, 0.7974], ["Al", 0.5718, 0.0673, 0.8617], ["O", 0.3542, 0.4309, 0.7604], ["Al", 0.6438, 0.6109, 0.6121], ["O", 0.4451, 0.133, 0.5612], ["O", 0.21, 0.7396, 0.5972], ["O", 0.3497, 0.9422, 0.9529], ["O", 0.8707, 0.5735, 0.5425], ["O", 0.5515, 0.7321, 0.6272], ["O", 0.1702, 0.1269, 0.9688], ["Al", 0.9313, 0.8873, 0.9287], ["Al", 0.0136, 0.1104, 0.8402], ["O", 0.0325, 0.6592, 0.6412], ["Dy", 0.25, 0.1707, 0.5777], ["O", 0.1144, 0.6241, 0.4764], ["Al", 0.8352, 0.9294, 0.6948], ["Dy", 0.0665, 0.5882, 0.8414], ["O", 0.7078, 0.1906, 0.5876], ["Al", 0.0691, 0.9179, 0.7032], ["O", 0.657, 0.5974, 0.9754], ["O", 0.9571, 0.4023, 0.6594], ["O", 0.9307, 0.5481, 0.8954], ["O", 0.0773, 0.1706, 0.7897], ["O", 0.7863, 0.9691, 0.6364], ["O", 0.6128, 0.4178, 0.7954], ["O", 0.932, 0.3401, 0.753], ["Dy", 0.891, 0.2411, 0.6962], ["O", 0.2707, 0.2593, 0.5144], ["O", 0.4845, 0.4401, 0.5011], ["Al", 0.373, 0.6946, 0.7778], ["Al", 0.0208, 0.3149, 0.7977], ["Al", 0.0505, 0.0563, 0.6339], ["O", 0.3538, 0.8533, 0.7742], ["Al", 0.7587, 0.0158, 0.7896], ["O", 0.9499, 0.8257, 0.8767], ["O", 0.6658, 0.1304, 0.9797], ["O", 0.1853, 0.994, 0.7284], ["O", 0.3032, 0.0769, 0.8031], ["Al", 0.6864, 0.8381, 0.6381], ["O", 0.8638, 0.0627, 0.5565], ["O", 0.9209, 0.7654, 0.9629], ["O", 0.6305, 0.9426, 0.5674], ["O", 0.9405, 0.2566, 0.8431], ["O", 0.6124, 0.6466, 0.4724], ["O", 0.1204, 0.1206, 0.4721], ["O", 0.0696, 0.8999, 0.6451], ["Al", 0.2335, 0.3807, 0.9153], ["Al", 0.3704, 0.2778, 0.7655], ["O", 0.9668, 0.8186, 0.567], ["O", 0.3135, 0.2928, 0.8182], ["O", 0.3964, 0.8194, 0.8615], ["O", 0.3025, 0.4928, 0.9487], ["Dy", 0.8746, 0.59, 0.6707], ["O", 0.1898, 0.1119, 0.6458], ["O", 0.1793, 0.342, 0.6047], ["O", 0.3997, 0.0427, 0.7023], ["Al", 0.451, 0.5223, 0.5485], ["O", 0.9496, 0.1944, 0.9467], ["Al", 0.8527, 0.7191, 0.5515], ["O", 0.0907, 0.5995, 0.9786], ["Dy", 0.5839, 0.756, 0.5383], ["O", 0.2382, 0.8214, 0.5072], ["Al", 0.6027, 0.2666, 0.7946], ["O", 0.7669, 0.7806, 0.5083], ["O", 0.7745, 0.782, 0.6792], ["O", 0.2975, 0.4898, 0.6658], ["O", 0.3606, 0.6454, 0.7243], ["O", 0.3749, 0.241, 0.6437], ["O", 0.2791, 0.6135, 0.8127], ["O", 0.6129, 0.1548, 0.4841], ["O", 0.9676, 0.0483, 0.6874], ["O", 0.9156, 0.0132, 0.8098], ["O", 0.7234, 0.1455, 0.8851], ["O", 0.9417, 0.86, 0.7287], ["Al", 0.8045, 0.5172, 0.8621], ["Dy", 0.2245, 0.6701, 0.6702], ["Al", 0.3212, 0.933, 0.8279], ["Al", 0.0152, 0.7328, 0.748], ["O", 0.4183, 0.4065, 0.5829], ["O", 0.7428, 0.7314, 0.5931], ["Al", 0.9192, 0.8582, 0.822], ["O", 0.1722, 0.918, 0.8426], ["O", 0.4031, 0.0408, 0.8716], ["O", 0.2615, 0.2191, 0.7303], ["Al", 0.3007, 0.7748, 0.5552], ["Al", 0.665, 0.4168, 0.6868], ["Dy", 0.6178, 0.8055, 0.8382], ["Al", 0.3236, 0.3806, 0.6282], ["Dy", 0.5273, 0.3482, 0.8938], ["O", 0.8873, 0.4319, 0.977], ["O", 0.9495, 0.414, 0.4788], ["Al", 0.9851, 0.9667, 0.545], ["O", 0.5192, 0.4442, 0.6897], ["O", 0.2193, 0.4712, 0.8702], ["O", 0.0888, 0.3802, 0.9417], ["Dy", 0.5606, 0.2804, 0.549], ["O", 0.4895, 0.9354, 0.5008], ["O", 0.5941, 0.5672, 0.5622], ["O", 0.6138, 0.9983, 0.8128], ["Al", 0.7364, 0.0345, 0.5891], ["Al", 0.0281, 0.3438, 0.6157], ["O", 0.5289, 0.3246, 0.9605], ["Al", 0.8303, 0.1117, 0.9224], ["O", 0.5099, 0.22, 0.7528], ["Al", 0.5746, 0.5449, 0.8224], ["Al", 0.1976, 0.1113, 0.7651], ["O", 0.9632, 0.5961, 0.7337], ["O", 0.9734, 0.9347, 0.4911]]}, "structure_after_r2scan": {"lattice_angstrom": [[11.361, 0.0, 0.0], [0.0, 11.361, 0.0], [0.0, 0.0, 31.079]], "sites_fractional": [["Ge", 0.0148, 0.017, 0.4495], ["Ge", 0.2233, 0.2259, 0.4632], ["Ge", 0.0196, 0.5113, 0.4498], ["Ge", 0.2015, 0.7371, 0.4605], ["Ge", 0.5192, 0.0197, 0.457], ["Ge", 0.7159, 0.2459, 0.4616], ["Ge", 0.5091, 0.5157, 0.453], ["Ge", 0.7273, 0.7302, 0.4546], ["Ge", 0.1363, 0.3719, 0.411], ["Ge", 0.3679, 0.125, 0.4154], ["Ge", 0.1207, 0.8747, 0.4073], ["Ge", 0.3604, 0.6335, 0.4162], ["Ge", 0.6216, 0.378, 0.4095], ["Ge", 0.8665, 0.1354, 0.4149], ["Ge", 0.6302, 0.8826, 0.411], ["Ge", 0.8737, 0.6233, 0.4106], ["Ge", 0.9987, 0.2535, 0.367], ["Ge", 0.2533, 0.999, 0.3654], ["Ge", 0.995, 0.7497, 0.3641], ["Ge", 0.2545, 0.5017, 0.3657], ["Ge", 0.4943, 0.2471, 0.3666], ["Ge", 0.7545, 0.0055, 0.3655], ["Ge", 0.4957, 0.7518, 0.368], ["Ge", 0.7505, 0.4991, 0.3646], ["Ge", 0.125, 0.125, 0.3199], ["Ge", 0.375, 0.375, 0.3199], ["Ge", 0.125, 0.625, 0.3199], ["Ge", 0.375, 0.875, 0.3199], ["Ge", 0.625, 0.125, 0.3199], ["Ge", 0.875, 0.375, 0.3199], ["Ge", 0.625, 0.625, 0.3199], ["Ge", 0.875, 0.875, 0.3199], ["Ge", 0.0, 0.0, 0.2742], ["Ge", 0.25, 0.25, 0.2742], ["Ge", 0.0, 0.5, 0.2742], ["Ge", 0.25, 0.75, 0.2742], ["Ge", 0.5, 0.0, 0.2742], ["Ge", 0.75, 0.25, 0.2742], ["Ge", 0.5, 0.5, 0.2742], ["Ge", 0.75, 0.75, 0.2742], ["Ge", 0.125, 0.375, 0.2285], ["Ge", 0.375, 0.125, 0.2285], ["Ge", 0.125, 0.875, 0.2285], ["Ge", 0.375, 0.625, 0.2285], ["Ge", 0.625, 0.375, 0.2285], ["Ge", 0.875, 0.125, 0.2285], ["Ge", 0.625, 0.875, 0.2285], ["Ge", 0.875, 0.625, 0.2285], ["Ge", 0.0, 0.25, 0.1828], ["Ge", 0.25, 0.0, 0.1828], ["Ge", 0.0, 0.75, 0.1828], ["Ge", 0.25, 0.5, 0.1828], ["Ge", 0.5, 0.25, 0.1828], ["Ge", 0.75, 0.0, 0.1828], ["Ge", 0.5, 0.75, 0.1828], ["Ge", 0.75, 0.5, 0.1828], ["Ge", 0.125, 0.125, 0.1371], ["Ge", 0.375, 0.375, 0.1371], ["Ge", 0.125, 0.625, 0.1371], ["Ge", 0.375, 0.875, 0.1371], ["Ge", 0.625, 0.125, 0.1371], ["Ge", 0.875, 0.375, 0.1371], ["Ge", 0.625, 0.625, 0.1371], ["Ge", 0.875, 0.875, 0.1371], ["Ge", 0.0046, 0.9981, 0.0892], ["Ge", 0.255, 0.2454, 0.0892], ["Ge", 0.0036, 0.4938, 0.0929], ["Ge", 0.2536, 0.7526, 0.089], ["Ge", 0.5, 0.9936, 0.0886], ["Ge", 0.758, 0.2449, 0.0943], ["Ge", 0.4974, 0.4993, 0.0903], ["Ge", 0.7446, 0.7551, 0.0922], ["Ge", 0.1243, 0.3707, 0.044], ["Ge", 0.3828, 0.123, 0.0416], ["Ge", 0.135, 0.8786, 0.0402], ["Ge", 0.3779, 0.6274, 0.0409], ["Ge", 0.634, 0.3702, 0.0513], ["Ge", 0.8881, 0.1377, 0.0454], ["Ge", 0.6184, 0.8604, 0.0393], ["Ge", 0.876, 0.6267, 0.0541], ["Ge", 0.981, 0.2916, 0.9883], ["Ge", 0.2525, 0.0141, 0.9922], ["Ge", 0.0044, 0.7295, 0.0055], ["Ge", 0.2229, 0.5205, 0.9994], ["Ge", 0.5434, 0.231, 0.0034], ["Ge", 0.7414, 0.0158, 0.0086], ["Ge", 0.5276, 0.7037, 0.9872], ["Ge", 0.7486, 0.5095, 0.0092], ["O", 0.1372, 0.6875, 0.8926], ["Al", 0.4673, 0.9789, 0.5546], ["O", 0.1292, 0.1346, 0.8753], ["O", 0.3785, 0.6541, 0.5394], ["Al", 0.4301, 0.8416, 0.6384], ["Al", 0.3017, 0.9051, 0.7228], ["O", 0.7323, 0.3228, 0.5125], ["O", 0.754, 0.8386, 0.8046], ["O", 0.7158, 0.3711, 0.8754], ["Dy", 0.5652, 0.0949, 0.7011], ["O", 0.6802, 0.2524, 0.685], ["Al", 0.2861, 0.1614, 0.8582], ["O", 0.073, 0.033, 0.5756], ["O", 0.6886, 0.4969, 0.642], ["O", 0.7214, 0.009, 0.7313], ["Al", 0.8555, 0.4241, 0.526], ["O", 0.8668, 0.4953, 0.815], ["Al", 0.7657, 0.2416, 0.8497], ["Al", 0.8402, 0.2017, 0.5782], ["Al", 0.371, 0.4901, 0.7123], ["O", 0.1166, 0.7652, 0.7196], ["Al", 0.068, 0.0824, 0.9246], ["O", 0.0949, 0.421, 0.8003], ["O", 0.9306, 0.043, 0.894], ["Al", 0.0424, 0.7713, 0.6101], ["O", 0.7186, 0.1812, 0.7989], ["Al", 0.4221, 0.8947, 0.9106], ["O", 0.3149, 0.8239, 0.6736], ["O", 0.4596, 0.7353, 0.9376], ["O", 0.9401, 0.1845, 0.6234], ["Al", 0.2474, 0.438, 0.8133], ["Al", 0.2796, 0.142, 0.6814], ["O", 0.3178, 0.2634, 0.9031], ["O", 0.5452, 0.9322, 0.655], ["O", 0.8064, 0.9764, 0.9565], ["O", 0.9918, 0.7364, 0.8037], ["Al", 0.0935, 0.8304, 0.8853], ["Al", 0.982, 0.5062, 0.9438], ["O", 0.7444, 0.4727, 0.7218], ["O", 0.6717, 0.6083, 0.8526], ["O", 0.5194, 0.2025, 0.8458], ["O", 0.072, 0.9205, 0.9331], ["O", 0.383, 0.8692, 0.5817], ["O", 0.5703, 0.9256, 0.8964], ["Al", 0.8555, 0.4732, 0.7597], ["Dy", 0.3198, 0.6272, 0.8878], ["O", 0.452, 0.5008, 0.8654], ["O", 0.9124, 0.3351, 0.5678], ["O", 0.4956, 0.6628, 0.7987], ["Al", 0.5524, 0.0555, 0.8631], ["O", 0.3289, 0.4212, 0.7603], ["Al", 0.6221, 0.6026, 0.6124], ["O", 0.4249, 0.1203, 0.563], ["O", 0.1881, 0.7309, 0.5977], ["O", 0.3388, 0.9364, 0.9559], ["O", 0.8501, 0.5664, 0.5426], ["O", 0.5295, 0.7222, 0.6279], ["O", 0.154, 0.1198, 0.9703], ["Al", 0.9147, 0.8854, 0.9294], ["Al", 0.9939, 0.0994, 0.8416], ["O", 0.0093, 0.6509, 0.6416], ["Dy", 0.23, 0.1612, 0.5782], ["O", 0.1058, 0.62, 0.4778], ["Al", 0.8123, 0.9207, 0.6955], ["Dy", 0.0456, 0.5772, 0.8414], ["O", 0.6844, 0.1824, 0.5867], ["Al", 0.0461, 0.9092, 0.7038], ["O", 0.6456, 0.5968, 0.9782], ["O", 0.9341, 0.3937, 0.6598], ["O", 0.9126, 0.539, 0.8961], ["O", 0.0577, 0.1587, 0.7913], ["O", 0.7619, 0.9636, 0.6376], ["O", 0.5867, 0.4046, 0.799], ["O", 0.9116, 0.3281, 0.7534], ["Dy", 0.8682, 0.2327, 0.6954], ["O", 0.2689, 0.2524, 0.5152], ["O", 0.4707, 0.4333, 0.5003], ["Al", 0.3516, 0.6846, 0.7783], ["Al", 0.9993, 0.3026, 0.7983], ["Al", 0.028, 0.0479, 0.6344], ["O", 0.3327, 0.8435, 0.7751], ["Al", 0.7367, 0.0043, 0.7908], ["O", 0.9306, 0.8183, 0.8781], ["O", 0.6558, 0.1302, 0.9829], ["O", 0.1631, 0.9825, 0.73], ["O", 0.2833, 0.0674, 0.8045], ["Al", 0.6638, 0.8302, 0.6383], ["O", 0.8426, 0.0535, 0.5576], ["O", 0.9077, 0.7626, 0.9643], ["O", 0.6091, 0.9304, 0.5697], ["O", 0.9198, 0.2446, 0.8441], ["O", 0.5988, 0.6412, 0.4729], ["O", 0.1123, 0.1185, 0.4746], ["O", 0.0468, 0.891, 0.6457], ["Al", 0.217, 0.3731, 0.916], ["Al", 0.3491, 0.2689, 0.7659], ["O", 0.9459, 0.8116, 0.5674], ["O", 0.2962, 0.2845, 0.8194], ["O", 0.3751, 0.8099, 0.863], ["O", 0.2858, 0.4871, 0.9492], ["Dy", 0.8513, 0.5817, 0.6714], ["O", 0.1665, 0.1032, 0.6471], ["O", 0.1567, 0.3325, 0.6043], ["O", 0.3765, 0.034, 0.703], ["Al", 0.4319, 0.5129, 0.5478], ["O", 0.9328, 0.1908, 0.9482], ["Al", 0.8322, 0.7115, 0.5523], ["O", 0.0785, 0.5961, 0.9802], ["Dy", 0.565, 0.7465, 0.5377], ["O", 0.2243, 0.8179, 0.5077], ["Al", 0.58, 0.2537, 0.7959], ["O", 0.7493, 0.7755, 0.5092], ["O", 0.7537, 0.7738, 0.6791], ["O", 0.2754, 0.4816, 0.6654], ["O", 0.3375, 0.6355, 0.7251], ["O", 0.3496, 0.233, 0.6436], ["O", 0.2583, 0.6033, 0.8136], ["O", 0.5962, 0.1486, 0.4837], ["O", 0.9445, 0.0397, 0.688], ["O", 0.8928, 0.0032, 0.8125], ["O", 0.7063, 0.135, 0.8868], ["O", 0.9188, 0.8521, 0.7299], ["Al", 0.7852, 0.5063, 0.8631], ["Dy", 0.2008, 0.6619, 0.6704], ["Al", 0.3006, 0.9231, 0.8286], ["Al", 0.9908, 0.7237, 0.7485], ["O", 0.3974, 0.3974, 0.5824], ["O", 0.7216, 0.7225, 0.5935], ["Al", 0.8974, 0.8477, 0.8233], ["O", 0.1515, 0.9077, 0.8434], ["O", 0.3825, 0.0302, 0.8732], ["O", 0.2395, 0.2085, 0.7314], ["Al", 0.2804, 0.7644, 0.5558], ["Al", 0.6418, 0.4068, 0.6875], ["Dy", 0.5965, 0.7947, 0.8393], ["Al", 0.3009, 0.3726, 0.6274], ["Dy", 0.5083, 0.3394, 0.8939], ["O", 0.8755, 0.4317, 0.979], ["O", 0.9444, 0.4094, 0.4815], ["Al", 0.9652, 0.9598, 0.5455], ["O", 0.4959, 0.4318, 0.6919], ["O", 0.2, 0.4622, 0.871], ["O", 0.0735, 0.3758, 0.9437], ["Dy", 0.5351, 0.2683, 0.5469], ["O", 0.477, 0.9268, 0.5011], ["O", 0.5736, 0.5594, 0.5625], ["O", 0.5926, 0.9861, 0.8143], ["Al", 0.7137, 0.0266, 0.5896], ["Al", 0.0054, 0.3355, 0.6158], ["O", 0.5144, 0.3214, 0.9611], ["Al", 0.8138, 0.1073, 0.9246], ["O", 0.488, 0.2083, 0.7539], ["Al", 0.5536, 0.5355, 0.8239], ["Al", 0.1774, 0.0998, 0.7662], ["O", 0.9396, 0.5861, 0.7345], ["O", 0.9613, 0.9321, 0.4914]]}, "definitions": "The barrier for holes is the channel's valence edge less the insulator's, and that for electrons is the insulator's conduction edge less the channel's. By our own rule, the glass's valence edge passes over one filled level for every 20 anions, which in oxides usually puts it 0.2 to 0.7 eV under the highest, and with nitrogen can put it further. Its conduction edge passes over up to as many empty levels that are spread over fewer than ten atoms.", "run_times": ["r²SCAN and HSE06 on the channel's crystal in our DFT code (8 atoms): 44 s on 16 vCPUs (Intel Xeon).", "melt, quench and vibrations of the glass with PET-MAD, 6 runs (115 atoms): 1,027 to 2,901 s each on 4 vCPUs (AMD EPYC, Intel Xeon).", "r²SCAN relaxation of the glass in our DFT code, 6 runs (115 atoms): 144 to 357 s each on 16 vCPUs (AMD EPYC, Intel Xeon).", "levels of the glass in our DFT code, once with HSE06 and twice with dielectric-dependent PBE0, 6 runs (115 atoms): 161 to 325 s each on 16 vCPUs (AMD EPYC, Intel Xeon).", "melt and quench of the insulator on the channel with PET-MAD, 10 runs (244 atoms): 864 to 1,401 s each on 16 vCPUs (AMD EPYC).", "r²SCAN relaxation of the stack in our DFT code, 10 runs (244 atoms): 256 to 697 s each on 16 vCPUs (AMD EPYC, Intel Xeon)."]}